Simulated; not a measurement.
{"formula": "Fr2TlLaI6", "space_group": "Fm-3m", "property": "refractive index and optical absorption", "method": {"name": "r²SCAN+rVV10 by independent particles, moved to HSE06's gap, without excitons, local fields, phonons or spin–orbit coupling", "program": "dft", "known_error": "In our tests on 54 crystals with direct gaps over 1.2 eV, it missed the refractive index measured below the gap by 3% on average, while Abbe numbers were about a quarter too high, and absorption near the edge was often only half the measured."}, "notes": ["If p, d or f levels of Tl and I form a band edge, spin–orbit coupling mixes them, which can brighten a weak or forbidden transition, though not one that parity forbids. r²SCAN+rVV10 misplaces the f levels of La, so the transitions from or to them are unreliable.", "The onsets share the error of HSE06's gap. In our tests on ten halides of Tl or Pb, HSE06 without spin–orbit coupling missed the measured gap by 0.3 eV on average, either way.", "In our tests on five halides of Tl or Pb, HSE06's gap with the coupling was 0.4 to 1.0 eV narrower than the measured one.", "The remaining notes are on the crystal's structure and ground state.", "Nearly all the compounds of Fr from which the hull is built are copies of like elements' compounds, so a missing competing phase is likelier than usual.", "Without spin–orbit coupling, the gap in r²SCAN+rVV10 of a halide of Tl or Pb is typically about 10% too narrow.", "With spin–orbit coupling a gap in r²SCAN+rVV10 is usually too narrow, so it needn't be nearer the real one than the gap without."], "caution": "Some of these results are doubtful; see the notes after them.", "structure": {"cell": {"a": 12.838}, "sites": [["Fr", "8c", 0.25, 0.25, 0.25], ["Tl", "4a", 0, 0, 0], ["La", "4b", 0.5, 0.5, 0.5], ["I", "24e", 0.2565, 0, 0]], "relaxed_in": "r²SCAN+rVV10", "starting_structure": "a guess, made by putting other elements into a known structure and scaling its cell"}, "values": {"refractive_index_at_long_wavelengths": 1.95, "electronic_permittivity": 3.81, "refractive_index_at_589_nm": 2.04, "abbe_number": 15, "onset_of_direct_absorption_at_1_per_μm_eV": 3.76, "onset_above_band_gap_eV": 0.12, "onset_of_direct_absorption_at_10_per_μm_eV": 4.54, "direct_absorption_at_589_nm_per_μm": 0, "efficiency_of_an_ideal_solar_cell_0.5_μm_thick_by_direct_absorption_percent": 0.4}, "ground_state": {"method": "r²SCAN+rVV10", "program": "dft", "energy_above_hull_meV_per_atom": 64, "magnetic_order": "none"}, "notes_on_the_results": {"notes": ["Every transition is moved up by 0.40 eV, which makes the least direct gap 3.64 eV, as in HSE06. That is also its band gap.", "The transition across r²SCAN+rVV10's least direct gap, at L, is forbidden or nearly so: its Kane energy 2|p|²/m is under 0.01 eV. The first transition at that point whose mean Kane energy is 1 eV or more lies 0.93 eV higher.", "Up to 11 eV, the mean ε₂, smoothed by 0.1 eV, has peaks of 8.6 at 4.9 eV, 5.2 at 7.1 eV and 3.4 at 9.4 eV.", "Spin–orbit coupling, which is left out, narrows the least direct gap by 0.27 eV, and may move the onsets by as much."]}, "run_times": {"this_property": ["HSE06 single point with band energies (10 atoms, 2×2×2 k-mesh, bands at 1 k-point): 10 s on 32 vCPUs (Intel Xeon).", "r²SCAN+rVV10 single point with independent-particle optics, 2 runs (10 atoms, 3×3×3 k-mesh): 36 s (1 k-point for the optics, 44 empty bands) and 2.1 min (97 empty bands, k·p interpolation between the k-points) on 4 vCPUs (Intel Xeon).", "Together these used 16 vCPU-minutes."]}}